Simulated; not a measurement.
{"formula": "La2PdAu2", "space_group": "C2/m", "property": "electric field gradients and quadrupole couplings", "method": {"name": "r²SCAN", "program": "our DFT code", "known_error": "These runs use's own PAW data, which differ from the ground state's."}, "notes": ["The gradients are for atoms at rest. Vzz is the tensor's principal value of largest size. A coupling is the size of eQVzz/h, for the isotope's tabulated quadrupole moment Q (Stone, IAEA, INDC(NDS)-0833, 2021). A site's number counts its element's sites in the structure's order.", "Spin–orbit coupling is left out, which can move the gradients at and beside Au. In our tests it moved some heavy elements' by next to nothing, and Bi's in Bi₂Se₃ by over half."], "caution": "Some of these results are doubtful; see the notes after them.", "structure": {"cell": {"a": 11.122, "b": 4.18, "c": 11.8, "beta": 113.5}, "sites": [["La", "4i", 0.0314, 0, 0.3493], ["La", "4i", 0.1856, 0, 0.1139], ["Pd", "4i", 0.2948, 0, 0.6919], ["Au", "4i", 0.3617, 0, 0.4321], ["Au", "4i", 0.4601, 0, 0.1098]], "relaxed_in": "r²SCAN", "starting_structure": "a calculated one from the Open Quantum Materials Database"}, "values": {"sites": {"La1": {"Vzz_1e21_V_per_m2": -3.14, "asymmetry": 0.9, "isotope": "139La", "quadrupole_coupling_size_MHz": 15.6, "highest_NQR_line_MHz": 3.06}, "La2": {"Vzz_1e21_V_per_m2": -3.28, "asymmetry": 0.92, "isotope": "139La", "quadrupole_coupling_size_MHz": 16.3, "highest_NQR_line_MHz": 3.19}, "Pd": {"Vzz_1e21_V_per_m2": -12.7, "asymmetry": 0.71, "isotope": "105Pd", "quadrupole_coupling_size_MHz": 203, "highest_NQR_line_MHz": 56.3}, "Au1": {"Vzz_1e21_V_per_m2": 22.7, "asymmetry": 0.8, "Vzz_axis": "at 82° to its shortest bond (to Pd)", "isotope": "197Au", "quadrupole_coupling_size_MHz": 300, "highest_NQR_line_MHz": 165}, "Au2": {"Vzz_1e21_V_per_m2": -22.5, "asymmetry": 0.11, "Vzz_axis": "at 18° to its shortest bond (to Pd)", "isotope": "197Au", "quadrupole_coupling_size_MHz": 297, "highest_NQR_line_MHz": 149}}}, "ground_state": {"method": "r²SCAN", "program": "our DFT code", "energy_above_hull_meV_per_atom": 0, "magnetic_order": "none"}, "notes_on_the_results": {"notes": ["By Löwdin's projections in our DFT code, Au1's d orbitals hold 9.64 electrons, and dxy + dx²−y² − (dxz + dyz)/2 − dz² is 0.00, with z along the axis of Vzz; Au2's d orbitals hold 9.59 electrons, and dxy + dx²−y² − (dxz + dyz)/2 − dz² is +0.01, with z along the axis of Vzz. These counts move charge from anions to cations, so they compare only between sites with like neighbours, and to about 0.03 electron. A positive imbalance makes Vzz more positive, but uneven p orbitals, which aren't counted, often outweigh it.", "The gradient at Pd is what is left of large parts that cancel. In our repeats of gradients over 0.3 × 10²¹ V/m² that passed our other checks, our DFT code's and VASP's sizes differed by over a quarter at 3 of 36 sites of Pd.", "The gradient at Au1 and Au2 is less sure than the known error says. Those of linear gold(I) were 11 to 38% too small, and those of square-planar gold(III) up to 1.9 mm/s off, most of all where the measured one is near zero.", "At La1, La2 and Pd, a coarser mesh of k-points may change the gradient by up to a quarter, or by 0.04 × 10²¹ V/m² where it is small.", "Where the asymmetry is near 1, Vzz's sign and axis say little."]}, "run_times": {"this_property": ["Our DFT code, r²SCAN single point with electric field gradients (10 atoms, 1,800 k-points): 2.4 min on 16 vCPUs (Intel Xeon).", "Our DFT code, r²SCAN single point with electric field gradients on a coarser k-mesh as a check (10 atoms, 800 k-points): 2.6 min on 4 vCPUs (Intel Xeon).", "Our DFT code, r²SCAN single point (10 atoms, 400 k-points): 23 s on 16 vCPUs (AMD EPYC).", "Together these used 55 vCPU-minutes."]}}